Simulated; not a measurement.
{"formula": "Cu2SiSe1.875S1.125", "space_group": "Cc", "property": "random alloy", "of": {"alloy": "Cu2Si(Se1-xSx)3", "x": 0.375}, "method": {"name": "r²SCAN on a special quasirandom cell of 96 atoms, at 0 K and without the entropy of mixing; the gap is HSE06's without spin–orbit coupling, self-consistent on one k-point, plus what a dense mesh adds in the end members, and with degenerate band edges averaged", "program": "The DFT code, and icet 4.0 for the arrangement", "known_error": "In our tests on 80 compounds of Cu or Ag, HSE06 missed the measured gap by 0.35 eV on average, and was usually too narrow; in 15 alloys, mostly of tetrahedral semiconductors, its bowing was 0.2 eV off on average."}, "notes": ["A point with no name holds a band edge of an end member, and in the alloy may lie on a valley's slope.", "The gap with spin–orbit coupling is HSE06's, less the 0.02 eV that the coupling takes from the end members' gaps in r²SCAN, in proportion.", "The distances are means over each shared site's 4 nearest atoms.", "S is spread evenly over 3 kinds of site, though real atoms may prefer one.", "The formation energy is relative to fcc Cu, diamond Si, trigonal Se and orthorhombic S₈.", "Coordinates of k are in the reciprocal axes of the conventional cell."], "caution": "Some of these results are doubtful; see the notes after them.", "values": {"band_gap_eV": 1.73, "band_gap_with_spin_orbit_eV": 1.71, "gap_type": null, "valence_top_at": "Γ", "conduction_bottom_at": "Γ", "gaps_to_the_conduction_edge_at_other_points_eV": {"zone-boundary point k = (0, 1, 0)": 2.0, "near k = (0.6, 0, −0.59)": 2.14, "zone-boundary point k = (0.5, 0.5, −0.5)": 2.23}, "bowing_at_this_x_eV": 0.29, "end_members_gaps_in_this_structure_eV": {"Cu2SiSe3": 1.4, "Cu2SiS3": 2.46}, "mixing_energy_meV_per_atom": 8.4, "interaction_parameter_eV_per_shared_site": 0.072, "formation_energy_eV_per_atom": -0.419, "density_g_per_cm3": 4.84, "volume_Å3_per_atom": 19.39, "volume_above_vegards_law_percent": -0.1, "mean_nearest_neighbour_distances_Å": {"Cu–Se": 2.41, "Cu–S": 2.29, "Si–Se": 2.31, "Si–S": 2.19}}, "structure": {"cell": {"a": 6.538, "b": 11.491, "c": 6.53, "beta": 108.43}, "sites": [["Cu", "4a", 0, 0.0872, 0], ["Cu", "4a", 0.0058, 0.2546, 0.4997], ["Si", "4a", 0.025, 0.4153, 0.0221], [{"Se": 0.625, "S": 0.375}, "4a", 0.3791, 0.4156, 0.12], [{"Se": 0.625, "S": 0.375}, "4a", 0.3876, 0.0777, 0.1439], [{"Se": 0.625, "S": 0.375}, "4a", 0.3859, 0.2405, 0.6224]], "relaxed_in": "r²SCAN", "starting_structure": "one between the relaxed Cu2SiSe3 and Cu2SiS3, both begun in the structure of Cu2SiSe3, which is a calculated one from the Materials Project"}, "ground_state": {"method": "r²SCAN", "program": "dft", "energy_above_hull_meV_per_atom": 23}, "notes_on_the_results": {"notes": ["The direct and indirect gaps are too close to tell which is the smaller.", "Among measured and predicted phases the hull is of Cu2SiSeS2 (Cc), Cu3SiSe4 (I-42m), SiSe2 (P2_1/c) and Cu4Si (P2_13), and lies 15 meV per atom below the end members in this structure, from which the mixing energy is taken.", "The structure is the supercell's average, in Cu2SiSe3's symmetry, and the atoms lie up to 0.21 Å from its sites. A learned potential took the relaxation's first steps, and DFT finished it.", "The SiSe₂ on the hull lies 9 meV per atom below a measured form, which is in space group Ibam (COD 2107125)."]}, "run_times": {"this_property": ["r²SCAN single point, 3 runs (12 atoms): from 42 s (180 k-points) to 62 s (192 k-points) on 4 vCPUs (Intel Xeon), summing to 2.5 min.", "r²SCAN relaxation (12 atoms, 80 k-points, 4 steps): 22 s on 4 vCPUs (AMD EPYC 9R45).", "r²SCAN single point with band energies, 2 runs (12 atoms, 96 k-points): 18 s (bands at 5 k-points) and 78 s (bands at 150 k-points) on 4 vCPUs.", "The learned potential PET-MAD, first guess at the structure, which DFT may not use (12 atoms): 15 s on 4 vCPUs (Intel Xeon).", "r²SCAN single point, 4 runs (12 atoms): from 15 s to 31 s (both of those: 64 k-points) on 4 vCPUs (AMD EPYC), summing to 89 s.", "r²SCAN relaxation (12 atoms, 45 k-points, 5 steps): 20 s on 4 vCPUs (AMD EPYC).", "r²SCAN relaxation (96 atoms, 2×2×2 k-mesh, 5 steps): 2.2 min on 16 vCPUs (AMD EPYC).", "r²SCAN single point with band energies, 2 runs: 12 s (12 atoms, 45 k-points, bands at 118 k-points) and 69 s (96 atoms, 1 k-point, bands at 7 k-points) on 16 vCPUs (AMD EPYC).", "r²SCAN single point with band energies, 3 runs (12 atoms): from 7 s (8 k-points, bands at 5 k-points) to 15 s (45 k-points, bands at 22 k-points) on 4 vCPUs (AMD EPYC), summing to 33 s.", "The learned potential PET-MAD, relaxations of the shaken end members, with the choice of their supercell (96 atoms): 79 s on 4 vCPUs (AMD EPYC).", "HSE06 single point with band energies, 4 runs (12 atoms, bands at 5 k-points): from 21 s (8 k-points) to 61 s (4×4×4 k-mesh) on 16 vCPUs (AMD EPYC), summing to 2.5 min.", "icet and the learned potential PET-MAD, search for a special quasirandom structure, and its relaxation to start DFT from (96 atoms): 1.8 min on 4 vCPUs (AMD EPYC).", "r²SCAN+SOC single point with band energies, 2 runs (12 atoms, 8 k-points, bands at 5 k-points): 20 to 34 s each on 4 vCPUs (AMD EPYC).", "HSE06 single point with unfolded bands (96 atoms, 1 k-point, bands at 5 k-points): 46 min on 32 vCPUs (AMD EPYC).", "Together these used 27 vCPU-hours.", "Its runs, timed or not, include those on its pure end members."]}}